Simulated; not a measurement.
{"formula": "TlCdFeCl5", "space_group": "C2/c", "property": "magnetic ground state among collinear orders", "method": {"name": "r²SCAN+U+rVV10 (U = 2.5 eV on Fe)", "program": "dft", "known_error": "On oxides and halides with a U in our tests, it told rightly whether a magnet has a net moment or is an antiferromagnet in 158 of 184, missed measured ordered moments by 0.3 μB on average, and gave an order to 10 of 11 that really have none. Its competing phases and elements may have used any of our builds. Put on one zero, their energies agreed within 0.13 meV per atom in nine of ten, but about one magnetic run in fifty ended in another state."}, "notes": ["The moments are spins alone, and a site's is that within a sphere whose radius is about 0.4 of its atom's shortest bond.", "A label such as Cl2 counts that element's sites, in the structure's order.", "The values with spin–orbit coupling rest on a further run, with no atom moved and the spins started along c. All the others leave it out.", "In our tests on five chlorides and bromides, the gap in r²SCAN with a U was up to 1.5 eV too narrow."], "caution": "Some of these results are doubtful; see the notes after them.", "structure": {"cell": {"a": 8.58, "b": 11.717, "c": 9.231, "beta": 111}, "sites": [["Tl", "4e", 0, 0.3484, 0.25], ["Cd", "4a", 0, 0, 0], ["Fe", "4e", 0, 0.6815, 0.25], ["Cl", "4e", 0, 0.0841, 0.25], ["Cl", "8f", 0.1178, 0.205, 0.6105], ["Cl", "8f", 0.1832, 0.4266, 0.9513]], "relaxed_in": "r²SCAN+U+rVV10 (U = 2.5 eV on Fe)", "starting_structure": "a calculated one from the Alexandria database"}, "values": {"magnetic_order": "antiferromagnetic", "kind_of_order_is_decided_in_this_method": false, "net_moment_μB_per_formula_unit": 0.0, "site_moments_μB": {"Fe": [3.51, -3.51], "Cl2": [0.03, -0.03], "Cl3": [0.04, -0.04]}, "with_spin_orbit": {"sizes_of_spin_moments_μB": {"Fe": 3.51}}, "without_it_on_the_same_k_points": {"sizes_of_spin_moments_μB": {"Fe": 3.51}}, "list_of_orders": [{"order": "the ground state's order (spins opposed in all of the Fe–Fe pairs at 5.30 Å and none at 6.28 Å)", "energy_meV_per_magnetic_atom": -0.4}, {"order": "spins opposed in none of the Fe–Fe pairs at 5.30 Å and all at 6.28 Å", "energy_meV_per_magnetic_atom": -0.4}, {"order": "spins opposed in half of the Fe–Fe pairs at 5.30 Å and half at 6.28 Å", "energy_meV_per_magnetic_atom": -0.4}, {"order": "spins opposed in half of the Fe–Fe pairs at 5.30 Å and all at 6.28 Å", "energy_meV_per_magnetic_atom": -0.3}, {"order": "parallel spins", "energy_meV_per_magnetic_atom": 0}]}, "ground_state": {"method": "r²SCAN+U+rVV10", "program": "dft", "energy_above_hull_meV_per_atom": 59}, "notes_on_the_results": {"notes": ["By their coarse meshes of k-points, the list's energies can be several meV off.", "The lowest orders that were compared lie within 1 meV per magnetic atom of each other, so in this method the crystal would order only below about 10 K, if at all, unless other pairs of spins couple more strongly.", "The magnetic order is undecided, since the lowest states are too close to rank with confidence. One of them has a net moment of 4.0 μB per formula unit, and the values are for another. Spins are opposed in all of the Fe–Fe pairs at 5.30 Å and in none at 6.28 Å. The spins form alternating (100) layers, 4.0 Å apart.", "This is the lowest state found from 11 collinear starts. The list's distances and energies, per Fe, are from rougher runs with fewer k-points, on the structure relaxed from parallel spins. With the full k-points, and relaxed only where that promised a gain, this state lies 0.4 meV per Fe below parallel spins. Relaxing this order promised next to no gain, so its structure is the one to which the parallel start relaxed. The gap depends on the order: in r²SCAN+U+rVV10 and on the same k-points, another state, with a net moment of 4.0 μB per formula unit, has a gap that is 0.10 eV narrower. The list leaves out further states, from −0.3 up.", "The electrons with a U may settle in several states, and this is the lowest that a search found in this cell."]}}